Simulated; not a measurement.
{"formula": "Cu3CdFe4O12", "space_group": "Im-3", "property": "band gap", "method": {"name": "HSE06, without phonons or spin–orbit coupling", "program": "dft", "known_error": "In our tests HSE06 left no gap in two magnets that are measured to have one of about 1 eV or more."}, "notes": ["The calculation keeps the crystal's symmetry, so it could miss a gap that needs orbitals or charges to order, or atoms to pair.", "The remaining notes are on the crystal's structure and ground state.", "r²SCAN binds monovalent Cu in oxides too weakly against divalent Cu and the metal, by about 0.1 eV for each Cu atom in our test against measurement. So it makes Cu₂O unstable against CuO and Cu, though the real one is stable.", "r²SCAN+U can choose the wrong magnetic order, or give one to a crystal that really has none."], "caution": "Some of these results are doubtful; see the notes after them.", "structure": {"cell": {"a": 7.342}, "sites": [["Cu", "6b", 0, 0.5, 0.5], ["Cd", "2a", 0, 0, 0], ["Fe", "8c", 0.25, 0.25, 0.25], ["O", "24g", 0, 0.169, 0.314]], "relaxed_in": "r²SCAN+U (U = 2.5 eV on Fe)", "starting_structure": "a calculated one from the Open Quantum Materials Database"}, "values": {"band_gap_eV": 0.0, "sizes_of_the_largest_moments_within_atomic_spheres_μB": {"Fe": 3.94, "O": 0.12}}, "ground_state": {"method": "r²SCAN+U", "program": "dft", "energy_above_hull_meV_per_atom": 66, "band_gap_eV": 0.0, "magnetic_order": "antiferromagnetic"}, "notes_on_the_results": {"notes": ["HSE06's run for the gap ends with other moments than the ground state's: the net moment per formula unit goes from 0.00 to 0.49 μB.", "The remaining notes are on the crystal's structure and ground state.", "In its magnetic order, a distortion strains the crystal by up to 0.7%, which is averaged out in the structure that is given.", "The ground state's Fermi level lies about 0.4 eV below a gap of about 0.3 eV, with 1 hole between them for every 20 atoms.", "The crystal comes out as a metal with its U, which suits insulators: a U favours moments, and an order of charges or orbitals that would open a gap can be missed."]}, "run_times": {"this_property": ["HSE06 single point with band energies, 2 runs (20 atoms, 96 k-points, spin-polarised): 13 min (bands at 6 k-points) and 26 min (bands at 5 k-points) on 16 vCPUs (AMD EPYC).", "PBEsol+U single point, 2 runs (20 atoms, 16 k-points, spin-polarised): 11 to 13 s each on 4 vCPUs (AMD EPYC).", "PBEsol+U search for the lowest filling of the orbitals (20 atoms, 16 k-points, spin-polarised, light settings): 15 s on 4 vCPUs (AMD EPYC).", "Together these used 10 vCPU-hours."]}}